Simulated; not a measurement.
{"material": "amorphous Ge₃₃S₄₇Se₂₀", "family": "selector and phase-change alloys", "design": {"base": "S", "second": "Se", "second_percent": 20, "third": "Ge", "third_percent": 33, "fourth": null, "fourth_percent": 0}, "nominal_atomic_percent": {"Ge": 33.0, "S": 47.0, "Se": 20.0}, "method": "One cell of this glass, which learned potentials quenched from the melt and DFT then relaxed. One cell's values scatter about the glass's. The melts were cooled under a load, which was chosen to bring six trial glasses near their measured densities. So fast a quench leaves more disorder than a real glass has, and the composition may really crystallise or unmix. VASP then calculated the cells in r²SCAN+rVV10 at one k-point, without spin. A cell counts as relaxed if no force is over 0.15 eV/Å. A learned potential proposes how the ions follow a strain or a field, and directions in which it slides are pinned. That can leave one cell's modulus a fifth too high. The moduli are Voigt's averages, an upper bound. Neighbours are counted within 0.4 Å of the sum of their covalent radii but not across four-membered rings, and their means are over the atoms. The mean bond length averages each kind of bond's median. The formation energy is from the elements' crystals and molecules, whose runs had their own cutoff and k-meshes, with no correction. The electrons' responses are plain r²SCAN's. The spectrum is of independent electrons on a finer mesh, with the empty bands raised by HSE06's shift. Tauc's line is fitted where α is 100,000 to 400,000 per cm. The index is at 1550 nm, from that spectrum alone. The index leaves out the defects' absorption, below the Tauc gap or under 0.25 eV in r²SCAN. A nearly gapless cell's index can be a fifth from the others'.", "check_against_measurements": {"summary": "Against measurements on chalcogenide films and glasses, this method's mean error, and its root-mean-square error in a change, were: density 3% low and 4% (32 cases, and 1 with no value); Young's modulus 14% low and 20% (32 cases); index 7% high and 11% (18 cases); dielectric constant κ 4% high and 24% (8 cases, and 2 with no value); Tauc gap 22% low and 29% (27 cases). Over amorphous materials of all sorts, they were 1% high and 2% for 50 bond lengths, and 1% high and 13% for 53 coordination numbers. Between like materials the Tauc gap did no better than predicting no change. There were too few cases to judge dielectric constant κ. No formation energy or thermal conductivity was compared.", "properties": {"density": {"bar": "met", "least_change_taken_as_resolved": "10%"}, "Young's modulus": {"bar": "missed, with an error in a change of 20%, against a bar of 13% and 44% for predicting no change", "least_change_taken_as_resolved": "22%"}, "refractive index": {"bar": "missed, with an error in a change of 11%, against a bar of 3.5% and 22% for predicting no change", "least_change_taken_as_resolved": "13%"}, "mean bond length": {"bar": "missed, with an error in a change of 2.7% among films, against a bar of 2% and 22% for predicting no change", "least_change_taken_as_resolved": "4%"}, "mean coordination number": {"bar": "missed, with an error in a change of 13% (15% among films), against a bar of 10% and 69% for predicting no change", "least_change_taken_as_resolved": "17%"}}, "failed": {"Tauc gap, between like materials": "an error in a change of 29%, against a bar of 9% and 24% for predicting no change"}}, "atoms_in_the_cell": {"Ge": 33, "S": 47, "Se": 20}, "density_g_per_cm3": 3.122, "youngs_modulus_gpa": 12.026, "mean_coordination": 2.6, "mean_bond_length_angstrom": 2.274, "formation_energy_ev_per_atom": -0.23, "static_dielectric_constant": 6.614, "refractive_index": 2.165, "tauc_gap_ev": 2.043, "bulk_modulus_gpa": 10.366, "shear_modulus_gpa": 4.602, "electronic_dielectric_constant": 4.678, "hse06_gap_between_levels_at_gamma_ev": 1.841, "failures": [], "structure_from_the_learned_potential": {"cubic_cell_side_angstrom": 14.155, "positions_angstrom": {"Ge": [[12.584, 12.785, 6.829], [4.759, 13.909, 4.271], [8.393, 9.696, 4.857], [2.04, 10.958, 0.674], [3.54, 7.291, 8.066], [0.776, 11.537, 8.101], [1.271, 6.29, 6.505], [3.878, 0.545, 7.537], [13.803, 12.442, 0.259], [10.221, 1.589, 10.379], [1.684, 2.813, 12.008], [13.021, 2.646, 10.927], [8.518, 7.487, 3.098], [2.119, 4.14, 1.254], [10.545, 13.561, 1.354], [11.768, 7.729, 11.576], [9.026, 10.334, 10.191], [7.948, 4.154, 3.678], [9.752, 11.213, 6.864], [3.94, 11.723, 9.393], [5.336, 1.604, 12.125], [2.407, 7.423, 0.487], [13.794, 9.526, 12.61], [5.614, 12.798, 12.415], [6.194, 8.335, 9.03], [8.939, 12.338, 13.371], [7.654, 4.037, 11.653], [11.296, 5.588, 4.03], [0.233, 4.42, 4.029], [8.906, 6.821, 10.627], [8.095, 0.623, 3.657], [6.113, 2.431, 5.807], [1.514, 13.541, 5.37]], "S": [[8.238, 7.513, 5.311], [8.502, 3.535, 9.82], [9.602, 8.733, 11.746], [10.325, 11.424, 0.718], [3.178, 13.949, 9.462], [13.64, 3.551, 6.019], [4.026, 11.481, 11.774], [5.164, 13.284, 6.364], [1.592, 2.384, 0.038], [7.884, 2.401, 2.319], [8.044, 1.281, 5.781], [10.327, 9.796, 8.523], [7.598, 6.111, 12.28], [1.484, 8.136, 7.681], [10.174, 13.953, 3.509], [9.804, 4.253, 4.924], [13.389, 8.791, 10.534], [4.796, 1.95, 4.11], [7.938, 6.974, 8.665], [10.42, 13.278, 7.186], [1.803, 3.134, 3.248], [0.482, 1.104, 11.272], [10.536, 10.321, 4.993], [5.226, 2.345, 7.839], [1.889, 9.217, 13.157], [6.808, 10.161, 10.165], [11.309, 2.446, 12.288], [0.971, 6.51, 4.332], [12.636, 4.378, 2.714], [11.973, 2.44, 9.008], [7.565, 11.022, 6.426], [2.248, 11.737, 6.434], [1.836, 10.593, 9.744], [2.904, 8.436, 2.427], [2.107, 1.278, 6.383], [13.104, 11.607, 12.46], [0.792, 5.943, 0.828], [12.058, 6.599, 5.985], [9.056, 0.289, 14.095], [13.301, 5.294, 7.037], [6.96, 11.401, 13.565], [4.754, 0.258, 13.766], [0.072, 10.744, 1.708], [6.439, 4.566, 5.276], [4.462, 7.366, 10.106], [1.787, 12.943, 13.958], [6.813, 2.93, 13.269]], "Se": [[4.043, 10.157, 1.62], [11.02, 5.788, 10.482], [4.204, 6.324, 13.598], [7.62, 5.702, 1.915], [13.37, 13.757, 4.796], [6.629, 0.106, 10.82], [10.866, 7.485, 2.725], [12.425, 8.018, 13.822], [9.719, 12.375, 11.103], [2.679, 13.346, 3.303], [4.341, 4.935, 1.35], [0.294, 4.568, 11.213], [6.577, 13.066, 2.997], [3.845, 3.147, 11.08], [12.75, 0.223, 0.99], [7.627, 9.624, 2.622], [3.127, 5.076, 7.258], [13.154, 10.467, 6.895], [5.137, 8.627, 6.952], [13.833, 13.55, 8.648]]}}, "structure_relaxed_by_dft": {"cubic_cell_side_angstrom": 14.287, "positions_angstrom": {"Ge": [[12.702, 13.014, 6.845], [4.798, 14.113, 4.234], [8.465, 9.858, 4.884], [1.84, 10.513, 1.146], [3.518, 7.538, 8.156], [0.735, 11.695, 8.084], [1.346, 6.342, 6.544], [3.916, 0.556, 7.514], [13.779, 12.075, 0.139], [10.392, 1.631, 10.431], [1.724, 2.868, 12.137], [13.207, 2.652, 11.046], [8.584, 7.593, 3.186], [2.248, 4.013, 1.38], [10.612, 13.576, 1.277], [12.02, 7.789, 11.433], [9.061, 10.514, 10.246], [8.127, 4.229, 3.778], [9.808, 11.44, 6.878], [3.918, 11.809, 9.401], [5.354, 1.714, 12.285], [3.137, 7.352, 1.02], [0.018, 9.698, 12.153], [5.496, 12.997, 12.456], [6.177, 8.642, 9.086], [8.853, 12.502, 13.433], [7.65, 4.151, 11.765], [11.446, 5.781, 4.001], [0.232, 4.409, 4.042], [8.964, 7.032, 10.724], [8.181, 0.639, 3.631], [6.195, 2.447, 5.823], [1.529, 13.713, 5.36]], "S": [[8.377, 7.67, 5.406], [8.324, 3.491, 9.918], [9.623, 8.932, 11.773], [10.168, 11.472, 0.645], [3.262, 14.092, 9.451], [13.652, 3.645, 6.046], [3.917, 11.677, 11.766], [5.17, 13.411, 6.312], [1.57, 2.391, 0.025], [8.047, 2.496, 2.382], [8.095, 1.235, 5.783], [10.4, 10.073, 8.553], [7.718, 6.233, 12.404], [1.474, 8.301, 7.557], [10.239, 14.071, 3.436], [9.986, 4.46, 5.011], [13.175, 9.029, 10.129], [4.824, 2.042, 4.136], [7.86, 7.192, 8.813], [10.525, 13.525, 7.128], [1.586, 2.893, 3.252], [0.551, 1.128, 11.387], [10.606, 10.508, 5.015], [5.281, 2.341, 7.839], [2.673, 9.02, 13.958], [6.837, 10.568, 9.996], [11.467, 2.331, 12.372], [1.239, 6.371, 4.342], [12.798, 4.617, 2.675], [12.148, 2.474, 9.106], [7.615, 11.228, 6.414], [2.226, 11.892, 6.413], [1.768, 10.66, 9.687], [3.69, 8.138, 3.042], [2.138, 1.316, 6.378], [12.942, 11.623, 12.471], [1.294, 5.998, 1.046], [12.323, 6.798, 5.887], [9.155, 0.308, 14.176], [13.44, 5.418, 7.009], [6.843, 11.622, 13.643], [4.557, 0.316, 13.786], [13.936, 10.295, 1.564], [6.635, 4.584, 5.42], [4.389, 7.816, 10.2], [1.724, 12.463, 0.092], [6.808, 3.073, 13.43]], "Se": [[3.334, 10.378, 2.997], [10.979, 5.904, 10.376], [4.732, 5.955, 14.25], [7.665, 5.775, 2.056], [13.519, 13.988, 4.812], [6.674, 0.218, 11.006], [10.918, 7.623, 2.665], [12.812, 7.893, 13.524], [9.665, 12.577, 11.182], [2.708, 13.527, 3.258], [4.566, 4.37, 1.694], [0.284, 4.603, 11.407], [6.585, 13.296, 2.913], [3.878, 3.236, 11.19], [12.906, 14.081, 1.082], [7.622, 9.691, 2.682], [3.142, 5.234, 7.562], [13.219, 10.687, 6.87], [5.174, 8.713, 6.942], [13.972, 13.73, 8.684]]}}, "run_times": ["melt and quench on a learned NEP in LAMMPS, and an anneal on PET-MAD-S 1.6, 6 runs (100 atoms): 1,254 to 1,396 s each on 4 vCPUs (AMD EPYC).", "r²SCAN+rVV10 relaxation in VASP, 6 runs (100 atoms): 545 to 1,979 s each on 16 vCPUs (AMD EPYC, Intel Xeon).", "r²SCAN response to a field in VASP, 4 runs (100 atoms): 1,641 to 2,560 s each on 16 vCPUs (AMD EPYC, Intel Xeon).", "r²SCAN+rVV10 force constants in VASP, 4 runs (100 atoms): 718 to 1,006 s each on 16 vCPUs (AMD EPYC, Intel Xeon).", "r²SCAN+rVV10 elastic constants in VASP, 6 runs (100 atoms): 768 to 2,239 s each on 16 vCPUs (AMD EPYC, Intel Xeon).", "HSE06 levels in VASP, 4 runs (100 atoms): 157 to 212 s each on 16 vCPUs (AMD EPYC, Intel Xeon).", "r²SCAN optical spectrum in VASP, 4 runs (100 atoms): 443 to 1,132 s each on 16 vCPUs (AMD EPYC, Intel Xeon)."]}